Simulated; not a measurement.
{"formula": "RhVSe4", "space_group": "P-1", "property": "relaxed structure and formation energy", "method": {"name": "r²SCAN+rVV10", "program": "dft", "known_error": "On layered crystals in our tests, it missed measured formation enthalpies by 0.08 eV per atom and volumes by 1.9% on average. Its competing phases and elements may have used any of our builds. Put on one zero, their energies agreed within 0.13 meV per atom in nine of ten, but about one magnetic run in fifty ended in another state."}, "notes": ["A learned potential took the relaxation's first steps, and DFT finished it. No distortion of lower symmetry was looked for, except any that an order of spins or orbitals brings, so the crystal may be unstable against one.", "The hull is built from a list of measured and predicted phases of these elements, in the same method. Most of those were relaxed by a learned potential and then loosely by DFT, which in a few left the potential's cell as it was.", "In our tests the cohesive energies of 22 transition metals missed by 0.4 eV per atom on average, and a compound carries its elements' errors in proportion.", "The states at the Fermi level are averaged over about 0.1 eV.", "A label such as Se1 counts that element's sites, in the structure's order.", "The formation energy is relative to fcc Rh, bcc V and trigonal Se.", "Without a U, r²SCAN+rVV10 can turn an insulating sulfide or selenide with moments into a metal, as r²SCAN did GaV₄S₈ in our tests, though most such metals had no gap in HSE06 either.", "r²SCAN+rVV10 can give a metal moments that are too large, or that the real one lacks, and can choose the wrong order."], "caution": "Some of these results are doubtful; see the notes after them.", "values": {"formation_energy_eV_per_atom": -0.603, "energy_above_hull_meV_per_atom": 103, "cohesive_energy_eV_per_atom": 4.2, "band_gap_eV": 0.0, "states_at_fermi_level_per_eV_per_atom": 0.51, "unenhanced_sommerfeld_coefficient_mJ_per_K2_per_mol_of_atoms": 1.2, "density_g_per_cm3": 6.44, "volume_Å3_per_atom": 20.2, "magnetic_order": "ferromagnetic", "kind_of_order_is_decided_in_this_method": false, "net_moment_μB_per_formula_unit": 0.79, "dimensions_of_bonding": 2, "is_polar": false, "nearest_neighbours_Å": {"Rh–Se": 2.48, "V–Se": 2.49}, "neighbours": {"Rh": "6 Se (2 at 2.48 and 4 at 2.49 Å) [RhSe₆ octahedron, angles 84 to 96°]", "V": "6 Se (4 at 2.49 and 2 at 2.52 Å) [VSe₆ octahedron, angles 84 to 96°]", "Se1": "2 V at 2.49 and 2.52 Å and 1 Rh at 2.49 Å", "Se2": "2 Rh at 2.48 and 2.49 Å and 1 V at 2.49 Å"}, "shortest_distances_of_other_pairs_Å": {"Rh–V": 3.32, "Rh–Rh": 3.54, "V–V": 3.54}, "lowest_mixture_of_other_formulas": [{"formula": "V5Se8", "space_group": "C2/m", "share_of_atoms": 0.433, "formation_energy_eV_per_atom": -0.987, "structure_is_from": "the Materials Project"}, {"formula": "Rh3Se8", "space_group": "R-3", "share_of_atoms": 0.367, "formation_energy_eV_per_atom": -0.474, "structure_is_from": "the Materials Project"}, {"formula": "RhSe2", "space_group": "Pnma", "share_of_atoms": 0.2, "formation_energy_eV_per_atom": -0.525, "structure_is_from": "the Materials Project"}], "energy_above_that_mixture_meV_per_atom": 103}, "structure": {"cell": {"a": 3.536, "b": 5.901, "c": 6.702, "alpha": 64.04, "beta": 74.76, "gamma": 85.67}, "sites": [["Rh", "1a", 0, 0, 0], ["V", "1e", 0.5, 0.5, 0], ["Se", "2i", 0.1266, 0.4602, 0.7442], ["Se", "2i", 0.3711, 0.0394, 0.2531]], "relaxed_in": "r²SCAN+rVV10", "before_relaxation": {"source": "a calculated one from the Alexandria database", "space_group": "C2/m", "cell": {"a": 13.783, "b": 3.484, "c": 5.923, "beta": 114.25}, "sites": [["Rh", "2a", 0, 0, 0], ["V", "2d", 0, 0.5, 0.5], ["Se", "4i", 0.1218, 0, 0.4529], ["Se", "4i", 0.379, 0, 0.0497]]}}, "notes_on_the_results": {"notes": ["The crystal's relaxation began in space group C2/m with 6 atoms in the primitive cell, and didn't keep that symmetry.", "Through its 6 Se, Rh shares edges with 2 Rh and 4 V. Through its 6 Se, V shares edges with 4 Rh and 2 V.", "The strongest bonds, judged by their lengths, form layers, and the shortest contact between those is Se–Se at 3.45 Å.", "Another structure of this formula, one built by analogy with a form of IrVSe₄, in space group Cm, lies 80 meV per atom below the crystal. That structure has a formation energy of −0.683 eV per atom and 20.2 Å³ per atom, and is listed with 6 atoms in its primitive cell. On its own mesh of k-points, that structure's gap is zero in r²SCAN+rVV10.", "The magnetic order is undecided, since an order that lay near or below parallel spins in rougher runs has no final run on this structure."]}, "run_times": {"relaxation_and_ground_state": ["The learned potential PET-OMat, first guess at the structure, which DFT may not use (6 atoms): 7 s on 4 vCPUs (AMD EPYC).", "r²SCAN+rVV10 single point, 3 runs (6 atoms): from 6 s (80 k-points, spin-polarised) to 12 s (240 k-points, spin-polarised, light settings) on 4 vCPUs (AMD EPYC), summing to 25 s.", "r²SCAN+rVV10 single point, 18 runs (spin-polarised): from 4 s (6 atoms, 288 k-points, light settings) to 1.7 min (24 atoms, 72 k-points, light settings) on 16 vCPUs, summing to 6.5 min.", "r²SCAN+rVV10 relaxation, 9 runs (spin-polarised): from 11 s (6 atoms, 324 k-points, 6 steps) to 3.9 min (12 atoms, 180 k-points, 7 steps) on 16 vCPUs, summing to 8.0 min.", "r²SCAN+rVV10 single point with band energies (6 atoms, 784 k-points, bands at 984 k-points, spin-polarised): 38 s on 16 vCPUs (Intel Xeon).", "Together these used 4.1 vCPU-hours."]}}